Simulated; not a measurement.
{"formula": "Mo2Rh3Zn", "space_group": "P4/mmm", "property": "orbital make-up of the electronic states", "method": {"name": "r²SCAN, with Löwdin's projections of the states", "program": "our DFT code", "known_error": "In our tests on 61 crystals, our DFT code and VASP agreed within 0.05 eV on a centre and 1 point on a share nine times in ten, but another choice of orbitals often changes a share by 10 to 60% of itself, and typically moves a centre by 0.1 eV, or by 0.3 for an early metal's d and 0.7 for a metal's p."}, "notes": ["Our DFT code projects the states on free atoms' orbitals, made orthogonal by Löwdin's method, and our own script averages over energy, so counts and shares are approximate.", "A shell's centre is the mean energy of the middle 80% of its filled states, over all its element's atoms, and its marks are the means around their 10% and 90% points. Its count includes its share of the bonds, so a formally empty shell has one too.", "In our tests against measurement (in arXiv:1505.05245 and arXiv:2007.11150), r²SCAN put the d states of Zn and Cd 1.6 to 3.2 eV too high.", "Energies are from the Fermi level, and states are counted down to −12 eV, or −17 for Mo 4d and Zn 3d. A shell may have gaps between its marks, so its centre is a mean and needn't be a level. Weight in a distant band can pull a mark far out, and the centre too.", "Densities of states are of both spins, and are converged to about 5%, except beside narrow peaks and in dips. Those at the Fermi level are averaged over about 0.1 eV, so beside a steep edge they take in its tail.", "The rest of the states lies in shells that aren't named, such as most elements' outer s, or in no orbital, as between the atoms. Most metals' empty p shells aren't projected on, so their neighbours' counts and shares take in part of that weight."], "structure": {"cell": {"a": 2.775, "c": 10.999}, "sites": [["Mo", "2g", 0, 0, 0.1751], ["Rh", "1c", 0.5, 0.5, 0], ["Rh", "2h", 0.5, 0.5, 0.3407], ["Zn", "1b", 0, 0, 0.5]], "relaxed_in": "r²SCAN", "starting_structure": "a calculated one from the Alexandria database"}, "values": {"filled_shells": {"Mo 4d": {"electrons_per_atom": 5.1, "centre_eV": -2.77, "lower_mark_eV": -5.1, "upper_mark_eV": -0.5}, "Rh 4d": {"electrons_per_atom": 8.3, "centre_eV": -2.89, "lower_mark_eV": -5.0, "upper_mark_eV": -0.9}, "Zn 3d": {"electrons_per_atom": 10.0, "centre_eV": -7.09, "lower_mark_eV": -7.5, "upper_mark_eV": -6.1}}, "states_at_the_fermi_level_per_eV_per_atom": 0.55, "mean_states_per_eV_per_atom_in_ranges_from_the_fermi_level": {"−1.5 to 0 eV": 1.01, "−0.3 to 0 eV": 0.68, "0 to 0.3 eV": 0.47, "0 to 1.5 eV": 0.67}, "shares_at_the_fermi_level_percent": {"Mo 4d": 43, "Rh 4d": 41, "the rest": 15}, "states_at_the_fermi_level_per_eV_per_atom_of_its_element": {"Mo 4d": 0.72, "Rh 4d": 0.45, "Zn 3d": 0.014}}, "ground_state": {"method": "r²SCAN", "program": "our DFT code", "energy_above_hull_meV_per_atom": 6, "magnetic_order": "none"}, "notes_on_the_results": {"notes": ["Within 1.5 eV of the Fermi level the density of states, per eV and atom and averaged over about 0.1 eV, is highest (1.41) at the lower end of that range. Within 1.5 eV of the Fermi level it is lowest (0.38) at +0.40 eV."]}, "run_times": {"this_property": ["Our DFT code, r²SCAN single point with density of states (6 atoms, 676 k-points, 3,456-point k-mesh for the density of states): 34 s on 4 vCPUs (AMD EPYC)."]}}